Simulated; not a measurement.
{"formula": "Ba6Bi2PTe", "space_group": "P2_1/c", "property": "band gap", "method": {"name": "HSE06, without phonons or spin–orbit coupling", "program": "dft", "known_error": "In our tests HSE06 left no gap in two magnets that are measured to have one of about 1 eV or more."}, "notes": ["The calculation keeps the crystal's symmetry, so it could miss a gap that needs orbitals or charges to order, or atoms to pair."], "caution": "The crystal's structure or ground state is in some doubt; see the notes after the results.", "values": {"band_gap_eV": 0.0}, "structure": {"cell": {"a": 8.131, "b": 9.285, "c": 14.434, "beta": 123.93}, "sites": [["Ba", "4e", 0.0966, 0.0553, 0.2387], ["Ba", "4e", 0.2317, 0.7002, 0.0687], ["Ba", "4e", 0.3833, 0.1757, 0.0689], ["Bi", "4e", 0.2938, 0.0993, 0.748], ["P", "2a", 0, 0, 0], ["Te", "2d", 0.5, 0, 0.5]], "relaxed_in": "r²SCAN+rVV10", "starting_structure": "a calculated one from the Alexandria database"}, "ground_state": {"method": "r²SCAN+rVV10", "program": "dft", "energy_above_hull_meV_per_atom": 86, "band_gap_eV": 0.0, "band_gap_with_spin_orbit_eV": 0.0, "magnetic_order": "ferromagnetic", "kind_of_order_is_decided_in_this_method": false}, "notes_on_the_results": {"notes": ["The valence and conduction bands overlap, by at least 0.42 eV.", "Neither spin has a gap at the Fermi level in HSE06.", "The remaining notes are on the crystal's structure and ground state.", "DFT often gives a metal weak moments that the real one lacks, so this one's may not be real."]}, "run_times": {"this_property": ["HSE06 single point with band energies (20 atoms, 12 k-points, bands at 10 k-points, spin-polarised): 2.2 min on 32 vCPUs (Intel Xeon)."]}}